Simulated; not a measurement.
{"formula": "Pb4SnTeS4", "space_group": "R3m", "property": "relaxed structure and formation energy", "method": {"name": "r²SCAN+rVV10", "program": "dft"}, "notes": ["A learned potential took the relaxation's first steps, and DFT finished it. No distortion of lower symmetry was looked for, except any that an order of spins or orbitals brings, so the crystal may be unstable against one.", "The hull is built from a list of measured and predicted phases of these elements, in the same method. Most of those were relaxed by a learned potential and then loosely by DFT, which in a few left the potential's cell as it was.", "Without spin–orbit coupling, which lowers free atoms of Tl, Pb, Bi and Po, the cohesive energy is too high.", "A label such as Pb1 counts that element's sites, in the structure's order.", "The formation energy is relative to fcc Pb, grey Sn, trigonal Te and orthorhombic S₈.", "Our list of phases has no other structure of this formula, so none was compared.", "The relaxed crystal is itself among the listed phases, one from the Materials Project.", "Without spin–orbit coupling, the gap in r²SCAN+rVV10 of a compound of Pb, Bi or Po can be far wider than the real one, as it is in PbTe and Bi₂Te₃.", "With spin–orbit coupling a gap in r²SCAN+rVV10 is usually too narrow, so it needn't be nearer the real one than the gap without."], "caution": "Some of these results are doubtful; see the notes after them.", "structure": {"cell": {"a": 4.259, "c": 52.004}, "sites": [["Pb", "3a", 0, 0, 0], ["Pb", "3a", 0, 0, 0.1942], ["Pb", "3a", 0, 0, 0.398], ["Pb", "3a", 0, 0, 0.7962], ["Sn", "3a", 0, 0, 0.5901], ["Te", "3a", 0, 0, 0.2938], ["S", "3a", 0, 0, 0.097], ["S", "3a", 0, 0, 0.4953], ["S", "3a", 0, 0, 0.6988], ["S", "3a", 0, 0, 0.8936]], "relaxed_in": "r²SCAN+rVV10", "before_relaxation": {"source": "a calculated one from the Materials Project", "space_group": "R3m", "cell": {"a": 4.316, "c": 52.217}, "sites": [["Pb", "3a", 0, 0, 0], ["Pb", "3a", 0, 0, 0.1948], ["Pb", "3a", 0, 0, 0.3977], ["Pb", "3a", 0, 0, 0.7961], ["Sn", "3a", 0, 0, 0.5909], ["Te", "3a", 0, 0, 0.2942], ["S", "3a", 0, 0, 0.0967], ["S", "3a", 0, 0, 0.4963], ["S", "3a", 0, 0, 0.6982], ["S", "3a", 0, 0, 0.8955]]}}, "values": {"formation_energy_eV_per_atom": -0.577, "energy_above_hull_meV_per_atom": 28, "cohesive_energy_eV_per_atom": 3.65, "band_gap_eV": 0.45, "gap_is_direct": true, "least_direct_gap_eV": 0.45, "density_g_per_cm3": 7.34, "volume_Å3_per_atom": 27.22, "magnetic_order": "none", "formation_energy_with_spin_orbit_eV_per_atom": -0.486, "band_gap_with_spin_orbit_eV": 0.0, "states_at_fermi_level_with_spin_orbit_per_eV_per_atom": null, "dimensions_of_bonding": 3, "is_polar": true, "nearest_neighbours_Å": {"Sn–S": 2.91, "Pb–S": 2.97, "Sn–Te": 3.12}, "neighbours": {"Pb1": "3 S at 2.97 Å and 3 Te at 3.21 Å [PbS₃Te₃ octahedron, angles 83 to 93°]", "Pb2, Pb3 and Pb4": "6 S at 2.98 to 2.99 Å [PbS₆ octahedron]", "Sn": "3 S at 2.91 Å and 3 Te at 3.12 Å [SnS₃Te₃ octahedron, angles 86 to 94°]", "Te": "3 Sn at 3.12 Å and 3 Pb at 3.21 Å", "S1, S2 and S3": "6 Pb at 2.97 to 2.99 Å", "S4": "3 Sn at 2.91 Å and 3 Pb at 2.99 Å"}, "lowest_mixture_of_other_formulas": [{"formula": "PbS", "space_group": "Fm-3m", "share_of_atoms": 0.4, "formation_energy_eV_per_atom": -0.671, "structure_is_from": "the Materials Project"}, {"formula": "PbSnS2", "space_group": "Pmc2_1", "share_of_atoms": 0.4, "formation_energy_eV_per_atom": -0.598, "structure_is_from": "the Materials Project"}, {"formula": "PbTe", "space_group": "Fm-3m", "share_of_atoms": 0.2, "formation_energy_eV_per_atom": -0.489, "structure_is_from": "the Materials Project"}], "energy_above_that_mixture_meV_per_atom": 28}, "notes_on_the_results": {"notes": ["The values with spin–orbit coupling rest on a further run, with no atom moved. All the others leave it out. In our tests on four compounds of Pb, formation energies lay 0.12 eV per atom below measured enthalpies on average without the coupling, and 0.03 below with it. Its states at the Fermi level have no value with spin–orbit coupling, since the mesh of k-points doesn't resolve so few.", "With a gap as narrow as this crystal's, r²SCAN+rVV10 can put the wrong valley lowest, as it does in Ge.", "Through its 3 Te and 3 S, Pb1 shares edges with 9 Pb and 3 Sn, and corners with 3 Pb (Pb–S–Pb 180°) and 3 Sn. Through its 6 S, Pb2 shares edges with 9 Pb and 3 Sn, and corners with 3 Pb (Pb–S–Pb 180°) and 3 Sn. Through their 6 S, Pb3 and Pb4 each share edges with 12 Pb, and corners with 6 Pb (Pb–S–Pb 180°). Through its 3 Te and 3 S, Sn shares edges with 6 Pb and 6 Sn, and corners with 6 Pb.", "No moments survive from a start with parallel spins.", "The band gap is direct, at the zone-boundary point k = (0.5, 0, 0.5). Here k is in the reciprocal axes of the conventional cell.", "With spin–orbit coupling any gap is at most 0.05 eV."], "on_the_method": {"known_error": "On compounds with a large volume per atom in our tests, it missed measured formation enthalpies by 0.06 eV per atom and volumes by 1.7% on average. Its competing phases and elements may have used any of our builds. Put on one zero, their energies agreed within 0.13 meV per atom in nine of ten, but about one magnetic run in fifty ended in another state."}}, "run_times": {"relaxation_and_ground_state": ["r²SCAN+rVV10 single point, 2 runs (10 atoms, 49 k-points): 7 s and 17 s (spin-polarised) on 4 vCPUs (Intel Xeon).", "r²SCAN+rVV10 relaxation, 3 runs (10 atoms): from 16 s (100 k-points, 5 steps) to 28 s (169 k-points, 4 steps) on 4 vCPUs, summing to 62 s.", "r²SCAN+rVV10 single point with band energies, 2 runs (10 atoms, 100 k-points): 13 s (bands at 36 k-points) and 16 s (bands at 56 k-points) on 4 vCPUs (AMD EPYC).", "r²SCAN+rVV10+SOC single point with band energies (10 atoms, 49 k-points, bands at 7 k-points): 28 s on 4 vCPUs (Intel Xeon 6975P-C).", "r²SCAN+rVV10+SOC single point with band energies (10 atoms, 49 k-points, with a search for the band edges over many further k-points): 4 s on one H100 GPU.", "r²SCAN+rVV10+SOC single point with density of states (10 atoms, 100 k-points, 800-point k-mesh for the density of states): 73 s on 16 vCPUs (Intel Xeon).", "Together these used 29 vCPU-minutes and 4 s of an H100."]}}